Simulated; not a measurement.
{"material": "TiGa₃ on 6H-SiC(000-1)", "family": "contacts to silicon carbide", "design": {"semiconductor": "6H-SiC", "face": "(000-1)", "contact": "TiGa3"}, "name": "TiGa₃ on 6H-SiC(000-1)", "semiconductor": "6H-SiC", "semiconductor_face": "(000-1)", "contact": "TiGa3", "contact_structure": "relaxed from COD 1533859", "contact_space_group": "I4/mmm", "spin": "none, so any magnetic order is left out", "terminating_element": null, "segregated_element": null, "method": "Periodic cells of alternating semiconductor and contact, each with two interfaces and its own orientation of the contact, which takes the strain. The learned potential PET-MAD chose each cell's endings and arrangement. Our DFT code then relaxed all but the semiconductor's middle in r²SCAN (PAW, 480 eV). A barrier joins r²SCAN's Fermi level to the bulk's HSE06 band edges through the electrostatic potential in that middle, with spin–orbit coupling in the valence edge. It is the named face's, and the interface energy is the mean of that face's and the opposite one's. The interface energy is against the bulk semiconductor and the strained contact, whose strain energy is the learned potential's, at the chemical potentials given, which are in the middle of any range that is left free, and against the pure element for any added atoms. That with no reservoir has each cell at the potentials that favour it least, of those that the two crystals allow. A relaxation has settled once its forces are under 0.12 eV/Å and the next step promises under 0.03 eV, or once they are under 0.35 eV/Å and two steps have gained under 0.03 eV.", "check_against_measurements": {"summary": "This method failed its comparison with measurements on such contacts. Against 8 published barriers of cleanly laid or reacted contacts on bare 6H-SiC, it was 0.39 eV off (root mean square), and 0.18 eV too high on average. Seven more, on oxygen-covered 3C-SiC, were 0.71 eV too low. Over all 15, the difference between two contacts was 0.51 eV off, which is worse than the 0.41 eV of predicting none, and had the right sign in only 12 of 23 pairs that differ by 0.2 eV or more. Most compounds, and interface energies, are unchecked. The calculated gaps are 0.11 to 0.14 eV under the measured ones in Hara's thesis (Kyoto University). So these values are this method's, and aren't known to be a real contact's.", "properties": {}}, "notes": ["on this polar face the barrier is rough, as the potential's slope in the semiconductor's middle is followed in a straight line to the face", "every interface is clean and at 0 K; the search lets the outer 3 to 4 Å of each crystal mix, which for a reactive metal can take up most or all of the contact, as that may be only 11 Å thick", "the search is short and can miss the lowest arrangement, and the barriers have no image lowering or band bending", "the k-mesh is shifted to leave out the zone's centre, so states at a band's very edge aren't sampled; a negative barrier means that the Fermi level lies in the band, and its size is rough", "VASP supplied the band edges' small steps from the k-mesh to the true extrema, and the spin–orbit shift", "the search could add or remove outer atoms, so the element that meets the contact needn't be the one that usually ends this face"], "electron_barrier_eV": 1.02, "hole_barrier_eV": 1.89, "hse06_band_gap_eV": 2.91, "interface_energy_J_per_m2": 1.33, "interface_energy_with_no_reservoir_J_per_m2": 1.83, "values_are": "means over the cells", "cells_without_a_result": 0, "barrier_standard_error_eV": 0.84, "barrier_standard_error_is": "from these cells' scatter", "chemical_potentials_against_the_elements_eV": {"Si": -0.36, "C": -0.36, "Ti": -0.8, "Ga": -0.27}, "cells": [{"contact_face": "(110)", "contact_strains_percent": [5.7, 0.2], "area_angstrom2": 24.6, "formula": "C27Ga15Si27Ti8", "electron_barrier_eV": 0.18, "hole_barrier_eV": 2.73, "interface_energy_J_per_m2": 1.23, "rough_electron_barrier_at_the_opposite_face_eV": 0.69, "k_mesh": [6, 6, 1], "largest_force_eV_per_angstrom": 0.092, "relaxation_settled": true, "thickest_mixed_layer_angstrom": 0.0, "contact_atoms": 23, "contact_atoms_over_3.6_angstrom_from_the_semiconductors": 14, "structure_from_the_learned_potential": {"lattice_angstrom": [[4.615, 2.664, 0.0], [-4.615, 2.664, 0.0], [1.797, -1.049, 37.692]], "species": ["Ti", "Ga", "Ga", "Ga", "Ga", "Ti", "Si", "Si", "Si", "C", "C", "C", "Si", "Si", "Si", "C", "C", "C", "Si", "Si", "Si", "C", "C", "C", "Si", "Si", "Si", "C", "C", "C", "Si", "Si", "Si", "C", "C", "C", "Si", "Si", "Si", "C", "C", "C", "Si", "Si", "Si", "C", "C", "C", "Si", "Si", "Si", "C", "C", "C", "Si", "Si", "Si", "C", "C", "C", "Ti", "Ti", "Ti", "Ga", "Ga", "Ti", "Ga", "Ga", "Ga", "Ti", "Ga", "Ga", "Ga", "Ti", "Ga", "Ga", "Ga"], "cartesian_positions_angstrom": [[1.196, 2.858, -14.919], [-1.048, 4.17, -14.776], [-2.383, 2.165, -13.026], [0.017, 0.992, -13.004], [2.369, 2.192, -12.63], [0.036, 3.539, -12.32], [-3.038, 1.798, -10.414], [0.002, 1.734, -10.41], [3.042, 1.797, -10.315], [0.001, 3.554, -9.836], [-3.085, 3.545, -9.733], [-1.534, 0.902, -9.734], [0.004, 3.553, -7.899], [-3.08, 3.55, -7.855], [-1.536, 0.896, -7.855], [1.534, 2.669, -7.256], [-0.002, 5.321, -7.252], [-1.531, 2.672, -7.252], [-1.533, 2.669, -5.35], [0.0, -0.004, -5.35], [1.536, 2.668, -5.351], [1.539, 0.889, -4.726], [-1.538, 0.889, -4.726], [0.001, 3.553, -4.718], [1.538, 0.888, -2.831], [-1.538, 0.888, -2.831], [0.0, 3.553, -2.831], [0.0, 1.776, -2.204], [1.538, 4.441, -2.204], [-1.538, 4.441, -2.204], [0.0, 1.776, -0.317], [1.538, 4.441, -0.317], [-1.538, 4.441, -0.317], [-1.538, 2.664, 0.307], [0.0, 0.0, 0.307], [1.538, 2.664, 0.307], [-1.538, 2.664, 2.2], [0.0, 0.0, 2.2], [1.538, 2.664, 2.2], [0.0, 1.776, 2.831], [1.538, 4.441, 2.831], [-1.538, 4.441, 2.831], [0.0, 1.774, 4.712], [1.538, 4.439, 4.712], [-1.539, 4.439, 4.712], [1.538, 0.886, 5.35], [-1.539, 0.886, 5.349], [0.0, 3.55, 5.349], [-1.538, 0.886, 7.219], [-0.0, 3.55, 7.22], [1.537, 0.885, 7.22], [0.0, -0.002, 7.854], [1.538, 2.662, 7.856], [-1.538, 2.661, 7.855], [1.575, 2.641, 9.727], [4.586, 2.65, 9.728], [-1.541, 2.694, 9.729], [-0.012, 3.558, 10.405], [-1.533, 0.885, 10.411], [-3.073, 3.546, 10.41], [1.514, 4.401, 11.783], [0.022, 1.814, 11.787], [3.05, 1.792, 12.259], [-1.547, 1.806, 13.826], [0.734, 0.425, 13.827], [0.744, 3.116, 14.852], [3.056, 1.799, 15.002], [-1.576, 1.789, 16.392], [0.731, 0.46, 16.392], [3.035, 1.787, 17.626], [0.74, 3.137, 17.569], [0.727, 0.457, 19.044], [-1.578, 1.803, 19.044], [0.726, 3.122, 20.261], [3.051, 1.82, 20.202], [-1.569, 1.799, 21.765], [0.723, 0.439, 21.762]]}, "structure_relaxed_in_r2scan": {"lattice_angstrom": [[4.615, 2.664, 0.0], [-4.615, 2.664, 0.0], [1.762, -1.019, 37.679]], "species": ["Ti", "Ga", "Ga", "Ga", "Ga", "Ti", "Si", "Si", "Si", "C", "C", "C", "Si", "Si", "Si", "C", "C", "C", "Si", "Si", "Si", "C", "C", "C", "Si", "Si", "Si", "C", "C", "C", "Si", "Si", "Si", "C", "C", "C", "Si", "Si", "Si", "C", "C", "C", "Si", "Si", "Si", "C", "C", "C", "Si", "Si", "Si", "C", "C", "C", "Si", "Si", "Si", "C", "C", "C", "Ti", "Ti", "Ti", "Ga", "Ga", "Ti", "Ga", "Ga", "Ga", "Ti", "Ga", "Ga", "Ga", "Ti", "Ga", "Ga", "Ga"], "cartesian_positions_angstrom": [[1.185, 2.859, -14.983], [-1.059, 4.148, -14.781], [-2.428, 2.157, -13.053], [-0.005, 1.025, -13.052], [2.338, 2.209, -12.67], [0.015, 3.547, -12.324], [-3.035, 1.785, -10.406], [0.015, 1.74, -10.407], [3.03, 1.804, -10.341], [-0.008, 3.56, -9.822], [-3.079, 3.541, -9.724], [-1.527, 0.898, -9.725], [0.002, 3.554, -7.895], [-3.077, 3.547, -7.854], [-1.532, 0.894, -7.854], [1.536, 2.668, -7.25], [0.002, 5.322, -7.241], [-1.529, 2.67, -7.241], [-1.532, 2.668, -5.349], [0.001, -0.005, -5.349], [1.536, 2.667, -5.352], [1.54, 0.888, -4.721], [-1.537, 0.888, -4.721], [0.002, 3.552, -4.714], [1.538, 0.888, -2.831], [-1.538, 0.888, -2.831], [0.0, 3.553, -2.831], [0.0, 1.776, -2.204], [1.538, 4.441, -2.204], [-1.538, 4.441, -2.204], [0.0, 1.776, -0.317], [1.538, 4.441, -0.317], [-1.538, 4.441, -0.317], [-1.538, 2.664, 0.307], [0.0, 0.0, 0.307], [1.538, 2.664, 0.307], [-1.538, 2.664, 2.2], [0.0, 0.0, 2.2], [1.538, 2.664, 2.2], [0.0, 1.776, 2.831], [1.538, 4.441, 2.831], [-1.538, 4.441, 2.831], [0.0, 1.775, 4.717], [1.538, 4.44, 4.717], [-1.538, 4.44, 4.717], [1.539, 0.888, 5.349], [-1.538, 0.887, 5.349], [0.0, 3.552, 5.35], [-1.538, 0.886, 7.233], [0.0, 3.55, 7.235], [1.538, 0.886, 7.233], [0.002, -0.001, 7.859], [1.537, 2.663, 7.862], [-1.538, 2.66, 7.859], [1.572, 2.641, 9.747], [4.589, 2.652, 9.743], [-1.544, 2.688, 9.743], [-0.017, 3.559, 10.393], [-1.532, 0.88, 10.393], [-3.069, 3.546, 10.392], [1.514, 4.39, 11.762], [0.028, 1.815, 11.762], [3.045, 1.788, 12.15], [-1.544, 1.816, 13.804], [0.728, 0.419, 13.801], [0.758, 3.106, 14.752], [3.061, 1.78, 14.923], [-1.565, 1.786, 16.363], [0.743, 0.461, 16.366], [3.053, 1.787, 17.57], [0.741, 3.124, 17.517], [0.728, 0.46, 19.014], [-1.574, 1.803, 19.012], [0.726, 3.136, 20.236], [3.035, 1.807, 20.143], [-1.564, 1.838, 21.702], [0.705, 0.429, 21.72]]}}, {"contact_face": "(001)", "contact_strains_percent": [0.2, -3.6], "area_angstrom2": 41.0, "formula": "C45Ga31Si45Ti9", "electron_barrier_eV": 1.86, "hole_barrier_eV": 1.05, "interface_energy_J_per_m2": 1.43, "rough_electron_barrier_at_the_opposite_face_eV": 1.27, "k_mesh": [6, 4, 1], "largest_force_eV_per_angstrom": 0.048, "relaxation_settled": true, "thickest_mixed_layer_angstrom": 0.0, "contact_atoms": 40, "contact_atoms_over_3.6_angstrom_from_the_semiconductors": 30, "structure_from_the_learned_potential": {"lattice_angstrom": [[4.615, 2.664, 0.0], [-6.153, 5.329, 0.0], [2.514, -2.622, 38.228]], "species": ["Ti", "Ga", "Ti", "Ti", "Ga", "Ga", "Ga", "Ga", "Ga", "Ga", "Ga", "Si", "Si", "Si", "Si", "Si", "C", "C", "C", "C", "C", "Si", "Si", "Si", "Si", "Si", "C", "C", "C", "C", "C", "Si", "Si", "Si", "Si", "Si", "C", "C", "C", "C", "C", "Si", "Si", "Si", "Si", "Si", "C", "C", "C", "C", "C", "Si", "Si", "Si", "Si", "Si", "C", "C", "C", "C", "C", "Si", "Si", "Si", "Si", "Si", "C", "C", "C", "C", "C", "Si", "Si", "Si", "Si", "Si", "C", "C", "C", "C", "C", "Si", "Si", "Si", "Si", "Si", "C", "C", "C", "C", "C", "Si", "Si", "Si", "Si", "Si", "C", "C", "C", "C", "C", "Ga", "Ga", "Ga", "Ga", "Ga", "Ti", "Ti", "Ti", "Ga", "Ga", "Ga", "Ga", "Ga", "Ga", "Ga", "Ga", "Ga", "Ti", "Ti", "Ti", "Ga", "Ga", "Ga", "Ga", "Ga", "Ga", "Ga", "Ga", "Ga"], "cartesian_positions_angstrom": [[-3.358, 5.158, -15.033], [1.342, 1.914, -14.769], [3.609, 3.286, -15.022], [0.038, 4.13, -15.026], [-2.282, 2.855, -14.779], [-1.073, 6.475, -14.839], [-2.884, 7.061, -12.847], [-1.48, 4.618, -12.852], [1.523, 4.008, -12.821], [-0.384, 1.981, -12.819], [-4.423, 4.566, -12.786], [-0.021, 1.799, -10.393], [1.546, 4.414, -10.392], [-3.064, 7.102, -10.391], [-1.536, 4.455, -10.393], [-4.623, 4.439, -10.377], [1.53, 0.901, -9.783], [-3.072, 3.543, -9.784], [3.082, 3.545, -9.755], [-0.006, 3.563, -9.756], [-1.536, 6.22, -9.746], [1.536, 0.893, -7.875], [3.079, 3.552, -7.865], [-0.0, 3.557, -7.866], [-3.076, 3.55, -7.875], [-1.537, 6.219, -7.862], [1.538, 2.666, -7.253], [-3.079, 5.329, -7.26], [-1.539, 2.666, -7.253], [0.002, 0.003, -7.249], [0.002, 5.332, -7.249], [-3.077, 5.329, -5.354], [-1.538, 2.666, -5.35], [0.002, 5.331, -5.35], [0.002, 0.002, -5.35], [1.539, 2.665, -5.351], [1.539, 0.889, -4.722], [-3.076, 3.554, -4.722], [-1.538, 6.217, -4.724], [3.077, 3.553, -4.722], [0.001, 3.553, -4.722], [1.538, 0.888, -2.831], [-3.077, 3.553, -2.831], [-1.538, 6.217, -2.831], [3.077, 3.553, -2.831], [0.0, 3.553, -2.831], [0.0, 1.776, -2.204], [-4.615, 4.441, -2.204], [-3.077, 7.105, -2.204], [1.538, 4.441, -2.204], [-1.538, 4.441, -2.204], [0.0, 1.776, -0.317], [-4.615, 4.441, -0.317], [-3.077, 7.105, -0.317], [1.538, 4.441, -0.317], [-1.538, 4.441, -0.317], [-3.077, 5.329, 0.307], [-1.538, 2.664, 0.307], [0.0, 5.329, 0.307], [0.0, 0.0, 0.307], [1.538, 2.664, 0.307], [-3.077, 5.329, 2.2], [-1.538, 2.664, 2.2], [0.0, 5.329, 2.2], [0.0, 0.0, 2.2], [1.538, 2.664, 2.2], [0.0, 1.776, 2.831], [-4.615, 4.441, 2.831], [-3.077, 7.105, 2.831], [1.538, 4.441, 2.831], [-1.538, 4.441, 2.831], [0.0, 1.774, 4.722], [-4.614, 4.439, 4.722], [-3.077, 7.103, 4.722], [1.539, 4.439, 4.721], [-1.537, 4.438, 4.721], [1.538, 0.886, 5.35], [-3.075, 3.55, 5.346], [-1.538, 6.214, 5.347], [3.076, 3.55, 5.346], [0.001, 3.551, 5.347], [-1.539, 6.213, 7.239], [-3.076, 3.549, 7.238], [3.075, 3.549, 7.238], [-0.0, 3.552, 7.239], [-4.614, 6.214, 7.245], [4.612, 2.66, 7.858], [-1.536, 2.66, 7.86], [-3.074, 5.321, 7.867], [0.0, 5.329, 7.862], [1.535, 2.664, 7.867], [4.609, 2.658, 9.754], [-1.536, 2.657, 9.76], [-0.001, 5.333, 9.764], [-3.066, 5.313, 9.77], [1.534, 2.674, 9.77], [-4.619, 6.209, 10.334], [-1.542, 6.22, 10.367], [-0.007, 3.563, 10.372], [-3.068, 3.536, 10.376], [3.08, 3.545, 10.365], [-4.414, 6.304, 12.276], [-0.259, 3.672, 12.366], [-3.077, 3.257, 12.378], [-1.536, 6.312, 12.388], [3.126, 3.508, 12.387], [2.749, 1.639, 14.472], [0.0, 5.946, 14.502], [-1.079, 2.429, 14.496], [0.418, 0.302, 14.397], [1.273, 3.719, 14.564], [-2.322, 4.663, 14.552], [-0.51, 4.206, 16.68], [-4.044, 5.136, 16.661], [3.142, 3.351, 16.678], [-1.72, 6.472, 16.672], [0.819, 2.007, 16.664], [-2.82, 2.876, 16.682], [-2.271, 4.672, 18.849], [0.312, 0.24, 18.842], [1.329, 3.79, 18.854], [0.041, 6.006, 18.919], [2.621, 1.572, 18.906], [-0.981, 2.455, 18.917], [-2.747, 2.92, 21.096], [-1.802, 6.424, 21.078], [0.84, 2.028, 21.045], [-4.11, 5.094, 21.074], [3.149, 3.358, 21.094], [-0.443, 4.252, 21.051]]}, "structure_relaxed_in_r2scan": {"lattice_angstrom": [[4.615, 2.664, 0.0], [-6.153, 5.329, 0.0], [2.551, -2.622, 38.297]], "species": ["Ti", "Ga", "Ti", "Ti", "Ga", "Ga", "Ga", "Ga", "Ga", "Ga", "Ga", "Si", "Si", "Si", "Si", "Si", "C", "C", "C", "C", "C", "Si", "Si", "Si", "Si", "Si", "C", "C", "C", "C", "C", "Si", "Si", "Si", "Si", "Si", "C", "C", "C", "C", "C", "Si", "Si", "Si", "Si", "Si", "C", "C", "C", "C", "C", "Si", "Si", "Si", "Si", "Si", "C", "C", "C", "C", "C", "Si", "Si", "Si", "Si", "Si", "C", "C", "C", "C", "C", "Si", "Si", "Si", "Si", "Si", "C", "C", "C", "C", "C", "Si", "Si", "Si", "Si", "Si", "C", "C", "C", "C", "C", "Si", "Si", "Si", "Si", "Si", "C", "C", "C", "C", "C", "Ga", "Ga", "Ga", "Ga", "Ga", "Ti", "Ti", "Ti", "Ga", "Ga", "Ga", "Ga", "Ga", "Ga", "Ga", "Ga", "Ga", "Ti", "Ti", "Ti", "Ga", "Ga", "Ga", "Ga", "Ga", "Ga", "Ga", "Ga", "Ga"], "cartesian_positions_angstrom": [[-3.35, 5.175, -15.057], [1.312, 1.909, -14.85], [3.582, 3.286, -15.044], [0.022, 4.135, -15.04], [-2.302, 2.855, -14.837], [-1.064, 6.498, -14.877], [-2.923, 7.073, -12.85], [-1.479, 4.631, -12.846], [1.486, 4.012, -12.824], [-0.38, 1.93, -12.824], [-4.359, 4.586, -12.778], [-0.018, 1.796, -10.393], [1.547, 4.417, -10.396], [-3.069, 7.101, -10.405], [-1.537, 4.452, -10.404], [-4.62, 4.437, -10.379], [1.529, 0.898, -9.779], [-3.071, 3.541, -9.78], [3.08, 3.544, -9.752], [-0.004, 3.561, -9.753], [-1.537, 6.218, -9.749], [1.534, 0.894, -7.876], [3.079, 3.548, -7.866], [-0.002, 3.556, -7.866], [-3.073, 3.546, -7.876], [-1.539, 6.218, -7.864], [1.537, 2.666, -7.247], [-3.081, 5.326, -7.256], [-1.537, 2.662, -7.247], [0.003, 0.0, -7.245], [0.001, 5.331, -7.246], [-3.078, 5.328, -5.354], [-1.539, 2.664, -5.35], [0.001, 5.33, -5.351], [0.001, -0.001, -5.35], [1.538, 2.664, -5.35], [1.538, 0.888, -4.722], [-3.076, 3.553, -4.722], [-1.539, 6.215, -4.723], [3.077, 3.552, -4.722], [-0.0, 3.553, -4.722], [1.538, 0.888, -2.831], [-3.077, 3.553, -2.831], [-1.538, 6.217, -2.831], [3.077, 3.553, -2.831], [0.0, 3.553, -2.831], [0.0, 1.776, -2.204], [-4.615, 4.441, -2.204], [-3.077, 7.105, -2.204], [1.538, 4.441, -2.204], [-1.538, 4.441, -2.204], [0.0, 1.776, -0.317], [-4.615, 4.441, -0.317], [-3.077, 7.105, -0.317], [1.538, 4.441, -0.317], [-1.538, 4.441, -0.317], [-3.077, 5.329, 0.307], [-1.538, 2.664, 0.307], [0.0, 5.329, 0.307], [0.0, 0.0, 0.307], [1.538, 2.664, 0.307], [-3.077, 5.329, 2.2], [-1.538, 2.664, 2.2], [0.0, 5.329, 2.2], [0.0, 0.0, 2.2], [1.538, 2.664, 2.2], [0.0, 1.776, 2.831], [-4.615, 4.441, 2.831], [-3.077, 7.105, 2.831], [1.538, 4.441, 2.831], [-1.538, 4.441, 2.831], [-0.001, 1.776, 4.722], [-4.616, 4.442, 4.722], [-3.078, 7.105, 4.721], [1.538, 4.442, 4.72], [-1.539, 4.44, 4.721], [1.537, 0.89, 5.35], [-3.078, 3.554, 5.344], [-1.54, 6.217, 5.344], [3.074, 3.551, 5.345], [0.0, 3.553, 5.345], [-1.54, 6.219, 7.236], [-3.079, 3.552, 7.235], [3.075, 3.552, 7.235], [-0.003, 3.553, 7.236], [-4.613, 6.218, 7.244], [4.615, 2.666, 7.854], [-1.541, 2.662, 7.853], [-3.074, 5.324, 7.866], [-0.004, 5.331, 7.854], [1.534, 2.669, 7.864], [4.608, 2.663, 9.754], [-1.538, 2.659, 9.749], [-0.004, 5.335, 9.751], [-3.067, 5.322, 9.772], [1.536, 2.675, 9.769], [-4.62, 6.214, 10.35], [-1.538, 6.225, 10.368], [-0.011, 3.567, 10.361], [-3.07, 3.538, 10.368], [3.079, 3.552, 10.366], [-4.366, 6.349, 12.288], [-0.302, 3.614, 12.331], [-3.156, 3.243, 12.344], [-1.473, 6.367, 12.366], [3.187, 3.53, 12.37], [2.8, 1.662, 14.5], [0.025, 5.961, 14.507], [-1.038, 2.432, 14.505], [0.464, 0.319, 14.4], [1.306, 3.732, 14.384], [-2.288, 4.671, 14.38], [-0.478, 4.209, 16.694], [-4.002, 5.144, 16.693], [3.17, 3.362, 16.71], [-1.693, 6.467, 16.714], [0.863, 2.03, 16.689], [-2.794, 2.886, 16.698], [-2.238, 4.682, 18.883], [0.332, 0.244, 18.88], [1.359, 3.797, 18.878], [0.07, 6.015, 18.914], [2.64, 1.575, 18.911], [-0.949, 2.465, 18.891], [-2.725, 2.918, 21.089], [-1.774, 6.436, 21.095], [0.868, 2.028, 21.07], [-4.079, 5.093, 21.096], [3.173, 3.367, 21.088], [-0.425, 4.255, 21.071]]}}], "notes_on_the_results": {"notes": ["the search could add or remove atoms at the chemical potentials given, as if from a reservoir, and the interface energy includes what that gained; had the two crystals been their only source, with pure elements left over, the same cells would give 1.83 J/m², or less if those elements reacted in turn"]}, "run_times": ["structure search with the learned potential PET-MAD, 2 runs (77 to 130 atoms): 540 to 823 s each on 16 vCPUs (AMD EPYC).", "r²SCAN relaxation in our DFT code, 2 runs (77 to 130 atoms): 122 to 446 s each on 16 vCPUs (Intel Xeon).", "r²SCAN single point in our DFT code (77 atoms): 115 s on 16 vCPUs (AMD EPYC).", "r²SCAN single point in our DFT code (130 atoms): 117 s on 16 vCPUs (AMD EPYC)."]}